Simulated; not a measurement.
{"film": "amorphous In₂O₃", "defect": "one added H", "method": "Plane-wave PAW DFT in VASP 6.6.1, with the potentials In_d, Ga_d_GW, Zn, O and H, at 450 eV, in a periodic amorphous cell of about 72 metal atoms, made self-consistent at the one k-point (¼, ¼, ¼). Each run begins with a rough one in PBEsol, which in a charged cell gives a BRMIX warning, as it starts from neutral atoms. Every run is a single point at a structure that r²SCAN relaxed in our DFT code, in a cell that a learned potential had quenched. A defect's structure is a minimum from a search about one site. It needn't be the lowest there, nor its charge the stable one. The cell has one defect for about 100 O, and a uniform background cancels any charge. Its O are matched to the perfect film's by the least movement, which also names any vacant site, and a distance from the defect is from the nearest of that site and its H. r²SCAN and LAK are meta-GGAs, and HSE06 is a screened hybrid. A shift is a core electron's binding energy, as XPS sees it, less its element's mean in the perfect cell. An initial-state shift has no hole, and is that of the depth of r²SCAN's 1s level, for the metals too. A shift with the hole comes from the cost in total energy of taking an electron from one atom's O 1s, In 3d, Ga 2p or Zn 2p shell and out of the cell, while the valence electrons relax, without spin, and the atoms and the other core electrons are held. That cost less the 1s level's depth is set against its mean over eight O, or two atoms of that metal, drawn at random from the perfect cell, and the difference is added to the initial-state shift. A defect's cell is aligned with the perfect one on the levels of the half of the atoms that lie furthest from the defect. The atoms described are any hydroxyl's O, the nearest metal to any H on metal and, where electrons are trapped, the nearby metal or pair of metals whose spheres gain most s electrons in r²SCAN. Beside an H, those must also match the metals that hold the electrons in our DFT code. If that leaves no O or no metal, the most changed one is added, which is that within 4 Å whose 1s level the defect moves most, up or down. In, Ga and Zn count as bonded to O within 2.65, 2.35 and 2.5 Å, and to H within 2.45, 2.2 and 2.25, and H to O within 1.3.", "film's_making": "The film is modelled by 7 cubic, periodic and stoichiometric cells of 180 atoms, with no surface and no hydrogen of their own. A learned potential cooled each from a melt, at 30 K/ps from 1,900 to 700 K, at no pressure. Most compositions were cooled more slowly, but those like this one then tend to crystallise. 5 more of this film's cells were dropped for beginning to crystallise. r²SCAN relaxed the cells to zero pressure, though a cube keeps a shear stress of about 1 GPa, and aged them: it put a vacancy (neutral, and +2) or a proton at each O, or a hydride beside each metal atom, relaxed, undid that and relaxed again, and kept any form that was over 0.04 eV lower with no O–O or metal–metal bond. A wider search can still find lower ones. A sputtered or ALD film isn't made so, and its structure may differ.", "known_errors": "An initial-state shift can have the wrong sign beside a defect: in our first 450 or so defects, r²SCAN's hole added 0.4 to 1.0 eV at a hydroxyl, and took 0.3 to 1.0 eV from a metal with trapped electrons, 0.2 ± 0.1 from a hydride's metal and 0.1 ± 0.2 from an O beside a vacancy. Beside a charged defect that was alone, with no free carriers, the shifts would be roughly 0.2 eV higher for each positive charge and lower for each negative one, which can be 100% of them, and that isn't added. The few drawn atoms leave the zero of the shifts with a hole unsure by about 0.04 eV, or 8% of a shift of 0.5 eV. In five defects' cells, a cutoff of 600 eV or four k-points moved r²SCAN's shifts by at most 0.01 eV, or 2% of their mean size. Between gases, such shifts were within about 5% of those of PySCF with all electrons, though each metal had only two or three gases. No larger cell was tried, and no second code has repeated a film.", "lab_check": "Against hydroxyls' measured O 1s shifts in eight crystalline hydroxides and oxyhydroxides, r²SCAN's were 14% (0.16 eV) off on average, mostly too small, which passes our bar of 25%. LAK's and HSE06's were 12% off. In amorphous InGaZnO₄, ZnGa₂O₄ and ZnAl₂O₄, seven separations of O 1s from a metal's line, less the same in that metal's own oxide, were 92% (0.23 eV) off in r²SCAN, which misses that bar, though the sources themselves scatter by 0.1 to 0.3 eV. The shifts of metal–metal bonds in GaSe and InSe had the right sign and were 33% too small, but are too few for a test. No shift at a vacancy or a hydride was checked.", "series": "XPS shifts: added H atoms in amorphous In₂O₃", "cell": {"name": "cell 2, site 110", "atoms_with_no_defect": "In72 O108", "side_Å": 13.55, "film's_density_g/cm³": 6.77}, "charge": "−1", "hydrogen_is": "a hydroxyl", "atoms_within_4_Å_of_the_defect_or_described_below,_by_their_numbers_in_this_cell,_xyz_in_Å": "H 180: 0.00 0.00 0.00; O 110: 0.07 0.85 -0.48; O 165: -0.96 -1.56 0.89; In 15: -1.88 1.56 -1.09; O 119: -0.32 -1.70 -2.08; In 54: -2.33 -0.05 1.38; In 66: 0.72 0.06 -2.68; O 87: 2.45 0.41 -1.53; O 173: 2.23 -1.54 1.15; O 105: -2.83 -0.41 -0.77; In 59: 2.18 2.05 -0.23; O 123: -0.08 -0.09 3.11; In 41: 0.43 -2.02 2.34; In 51: -0.62 2.08 2.33; In 5: -1.81 -2.52 -0.75; In 20: 2.69 -1.56 -0.91; O 96: -0.76 1.66 -2.90; O 132: 2.73 1.35 1.68; O 164: 1.00 3.23 1.03; O 157: -1.31 3.60 -0.82", "about_this_form": ["A wider search in r²SCAN has since found a lower form at this site and charge.", "In r²SCAN this form's highest filled level lies over the conduction edge or within 0.3 eV of it, so in a larger cell the band may take its electrons.", "Its H is bonded as at charge +1, and metals nearby trap the two further electrons. Except in Ga-rich films with no In, such forms nearly always lie over their site's form at +1 in HSE06, even with the Fermi level at the conduction edge."], "atoms": [{"line": "O 1s of atom 110", "is": "a hydroxyl's O", "neighbours_(and_how_many_O_each_metal_has)": "In at 2.16 Å (5 O), In at 2.43 Å (6 O), In at 2.44 Å (6 O); H at 0.978 Å", "from_the_defect_Å": 0.98, "in_the_perfect_film": "In at 2.03 Å (6 O), In at 2.05 Å (5 O), In at 2.07 Å (5 O)", "moved_from_there_Å": 2.28, "initial-state_shift_in_r²SCAN_eV": 0.5, "of_which_the_change_from_the_perfect_film_eV": 0.62, "shift_with_the_hole_eV": {"r²SCAN": 1.04, "LAK": 1.15, "HSE06": 1.0}}, {"line": "In 3d of atom 51", "is": "a metal with a share of the trapped electrons", "neighbours": "O at 2.19, 2.21, 2.32, 2.36 and 2.38 Å; nearest metal In at 2.89 Å", "from_the_defect_Å": 3.18, "in_the_perfect_film": "O at 2.03, 2.15, 2.21, 2.26, 2.28 and 2.32 Å; nearest metal In at 3.20 Å", "moved_from_there_Å": 0.2, "s_electrons_gained_in_r²SCAN": 0.11, "initial-state_shift_in_r²SCAN_eV": 0.49, "of_which_the_change_from_the_perfect_film_eV": 0.48, "shift_with_the_hole_eV": {"r²SCAN": -0.23, "LAK": -0.22, "HSE06": -0.3}}, {"line": "In 3d of atom 54", "is": "a metal with a share of the trapped electrons", "neighbours": "O at 2.05, 2.10, 2.24 and 2.38 Å; nearest metal In at 2.89 Å", "from_the_defect_Å": 2.71, "in_the_perfect_film": "O at 2.03, 2.06, 2.07, 2.17 and 2.29 Å; nearest metal In at 3.12 Å", "moved_from_there_Å": 0.49, "s_electrons_gained_in_r²SCAN": 0.08, "initial-state_shift_in_r²SCAN_eV": 0.34, "of_which_the_change_from_the_perfect_film_eV": 0.52, "shift_with_the_hole_eV": {"r²SCAN": -0.3, "LAK": -0.34, "HSE06": -0.35}}], "other_atoms_within_4_Å": {"columns": "the atom (and its neighbours), its distance from the defect in Å, its initial-state shift in r²SCAN, and the change in that from the perfect film, in eV", "rows": ["O 165 (In3) 2.04 -0.44 0.11", "In 15 (5 O) 2.67 0.42 0.24", "O 119 (In3) 2.71 -0.57 0.03", "In 66 (6 O) 2.78 0.32 0.36", "O 87 (In3) 2.92 0.07 -0.06", "O 173 (In4) 2.95 0.04 0.00", "O 105 (In4) 2.96 0.37 0.03", "In 59 (6 O, was 5 O) 3.00 0.04 -0.01", "O 123 (In4) 3.11 -0.08 -0.04", "In 41 (5 O) 3.13 -0.11 0.13", "In 5 (6 O) 3.19 -0.18 0.05", "In 20 (5 O) 3.24 -0.07 0.06", "O 96 (In4) 3.43 0.62 -0.20", "O 132 (In3) 3.48 -0.50 0.02", "O 164 (In4) 3.54 -0.09 -0.06", "O 157 (In4) 3.92 0.25 0.18"]}, "initial-state_shifts_in_r²SCAN_of_the_cell's_107_O_other_than_a_hydroxyl's": {"mean_change_from_the_perfect_film_of_the_10_within_4_Å_eV": 0.0, "greatest_eV": {"here": 0.84, "at_the_same_sites_in_the_perfect_film": 0.89}, "number_over_+0.8_eV": {"here": 1, "at_the_same_sites_in_the_perfect_film": 2}}, "rough_addition_to_the_shifts_beside_the_defect_if_it_were_alone,_with_no_background_or_free_carriers,_as_a_point_charge_in_the_film's_calculated_static_permittivity_eV": -0.16, "mean_seconds_for_one_hole_on_16_vCPUs,_with_the_last_two_starting_from_r²SCAN's_orbitals": {"the start in PBEsol": 261, "r²SCAN": 391, "LAK": 552, "HSE06": 2461}, "run_times": ["r²SCAN ground state, with core levels and field gradients, in VASP, 2 runs (180 to 181 atoms): 587 to 819 s each on 16 vCPUs (AMD EPYC).", "single points with a core hole in r²SCAN, then LAK, then HSE06, in VASP, 3 runs (181 atoms): 3,481 to 3,829 s each on 16 vCPUs (AMD EPYC).", "LAK ground state, with core levels and field gradients, in VASP (181 atoms): 730 s on 16 vCPUs (Intel Xeon).", "HSE06 ground state, with core levels and field gradients, in VASP (181 atoms): 1,696 s on 16 vCPUs (Intel Xeon)."]}